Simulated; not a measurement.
{"property": "hyperfine couplings of a paramagnetic defect, as ESR and ENDOR would see them", "host": "monoclinic HfO₂", "formula": "HfO2", "defect": "an interstitial Ru", "symbol": "Ru_i", "charge": 1, "spin_S": "1/2", "method": "Every coupling is calculated by DFT, and not measured, in the plane-wave PAW program VASP 6.6.1 (a patched build), with the tensors as in Szász, Hornos, Marsman and Gali (Phys. Rev. B 88, 075202). Each is under its method's name: the screened hybrid HSE06; DD-PBE0, an unscreened hybrid with a share of 1/ε∞ = 0.22 of exact exchange (with ε∞ from r²SCAN in our DFT code); the meta-GGA r²SCAN; or the GGA PBEsol. With less exact exchange a trapped carrier tends to spread further. The cell has 144 sites, on r²SCAN's lattice from our DFT code, with the Γ point alone, a cutoff of 400 eV and the PAW files Hf_sv, O and Ru_sv_GW. The starting structure and the spin came from an earlier search over sites, shapes and spins, in r²SCAN and HSE06 in our DFT code. HSE06 relaxed it at that spin, aiming at forces under 0.05 eV/Å. Each method was then made self-consistent at that one structure and spin, from HSE06's orbitals. The contact term includes VASP's perturbative term for the core's polarisation at O and Ru, which VASP finds with a GGA's potential in every method. It leaves out the frozen core's polarisation at Hf. No quadrupole coupling is given for Hf, as the field gradient there depends too much on the PAW file or on spin–orbit coupling. The calculation is scalar-relativistic, with no spin–orbit coupling, and so has no g shift and no orbital term. It has no vibrations either. Nuclear spins, moments and abundances are from EasySpin's table, after Stone (IAEA INDC(NDS)-0658 and 0650).", "lab_check": "For transition-metal guests' own nuclei, the method missed its check against 28 measured couplings: HSE06's median error in a coupling's size was 39%, with 8 within 30%. DD-PBE0's was 39%, r²SCAN's 51% and PBEsol's 48%. Even the 16 d³ and d⁵ ions of V to Fe, which have little orbital moment, were all too small in size in HSE06, by 30 to 57%. The 5 d⁷ and d⁸ ions of Co, Ni and Cu, whose orbital term is left out, were all too large, by 15 to 216%. For nuclei other than transition-metal guests' own, the method passed its check against 73 measured couplings of 45 centres: HSE06's median error in a coupling's size was 7%, with 65 within 30%. DD-PBE0's was 7%, r²SCAN's 10% and PBEsol's 19%. HSE06's median error in 16 measured quadrupole couplings' sizes was 8%, and 58 of 71 centres had the point group of their source's model. Signs weren't checked, and many of the measured values were read from abstracts or from others' tables. Another 8 measured centres have no finished calculation.", "known_error": "In tests in HSE06 on a few centres, the largest coupling of the atom with the most spin changed by up to 7% in a cell twice as large (5 centres, in SiC, AlN, Si₃N₄ and HfO₂), by up to 3% with a higher cutoff and finer grids (9 centres), and by under 1% when relaxed further (10). In the first two of those tests, weaker couplings changed by up to 11% and 6%. All of those were at the Γ point. For five more centres in smaller cells of InGaZnO₄, In₂O₃ and ZnO, three of them at a mean-value point, the higher cutoff and finer grids changed none by over 4%. In narrower gaps the spin reaches further, and the errors are larger: for Se⁺ in Si, in PBEsol, 512 sites on a mesh changed the nearest Si's coupling by about 20%, and a weaker one by over a factor of two. Each PAW file was tested on a few small radicals or free ions, against all-electron X2C in PySCF in the same functional, with the coupling's operator by our own code. Each isotope below has VASP's error in a for the worst test with s-like spin, and for the worst with pure p or d spin, whose a comes from polarisation alone, where there was such a test. Those errors are percentages of the all-electron HSE06 value, and a positive one lies on the side away from zero. With p or d spin, much of r²SCAN's and PBEsol's difference from HSE06 in a is this error in the core's treatment, so b and the atoms' spins compare the functionals more fairly. The field gradients weren't tested in that way. Quadrupole couplings of B, Zn, Ga, Ge and In may be somewhat off. Searching 47 defects again, with three times the random moves, found a state that was over 0.1 eV lower at 5 of their 154 stable charges (3%), all in oxides.", "definitions": "Couplings are for H = S·A·I, with the state's whole spin S, and include the sign of the isotope's magnetic moment. The isotropic part a is the contact term. The axial part b is half of the dipolar principal value of largest size, so an axial tensor has a + 2b along its axis and a − b across it. At g = 2, 28.0 MHz splits a line by 1 mT. Vzz is the electric field gradient's principal value of largest size, and η is |Vxx − Vyy|/|Vzz|. In the methods other than HSE06, b and Vzz are from the principal values whose axes lie nearest to HSE06's. An atom's spin is the net spin, in electrons, of all the space that is nearer to it than to any other atom, so a vacancy's is shared among its neighbours. The parts by angular momentum are those within its PAW sphere, which misses much of a diffuse orbital and can take in some of a neighbour's. Places are in Å from the defect's middle. They and the axes are in the Cartesian frame of the primitive cell below. A small v is a vacancy.", "notes": ["Spin lies in the d shell of Ru. Except in high-spin d⁵ and octahedral d³, the missing orbital term can change its couplings by up to a factor of three, or even their sign.", "The quadrupole coupling of Ru may be somewhat off, through its PAW file."], "structure_in_HSE06": {"in_words": "One Ru lies between the sites, with 4 O at 2.06 to 2.07 Å and 2 Hf at 2.52 Å.", "atoms_as_element_x_y_z_spin": ["Ru 0.00 0.00 0.00 0.86", "O 0.55 -1.78 -0.89 0.01", "O -0.55 1.78 0.89 0.01", "O 0.05 0.93 -1.85 0.00", "O -0.05 -0.92 1.85 0.00", "Hf 1.87 -0.21 -1.68 0.00", "Hf -1.87 0.21 1.68 0.00", "O 2.35 1.27 -0.14 0.06", "O -2.35 -1.27 0.14 0.06", "Hf 1.26 -2.41 1.06 0.00", "Hf -1.26 2.41 -1.06 0.00"]}, "spin_on_all_atoms_by_element": {"HSE06": {"Hf": -0.01, "O": 0.15, "Ru": 0.86}, "DD-PBE0": {"Hf": -0.01, "O": 0.15, "Ru": 0.85}, "r²SCAN": {"Hf": -0.01, "O": 0.16, "Ru": 0.84}, "PBEsol": {"Hf": 0.0, "O": 0.2, "Ru": 0.8}}, "isotopes": {"¹⁰¹Ru": {"I": "5/2", "γ/2π_MHz/T": -2.195, "Q_barn": 0.46, "natural_abundance_percent": 17.06, "tests_on_radicals": {"with pure d spin": {"all_electron_a_in_HSE06_MHz": 149, "VASP's_error_percent": {"HSE06": 1, "r²SCAN": 4, "PBEsol": 0}}}}, "¹⁷O": {"I": "5/2", "γ/2π_MHz/T": -5.774, "Q_barn": -0.0256, "natural_abundance_percent": 0.038, "tests_on_radicals": {"with s-like spin": {"all_electron_a_in_HSE06_MHz": -275, "VASP's_error_percent": {"HSE06": 3, "r²SCAN": 15, "PBEsol": 6}}, "with pure p spin": {"all_electron_a_in_HSE06_MHz": -58.8, "VASP's_error_percent": {"HSE06": 5, "r²SCAN": 69, "PBEsol": 19}}, "VASP's_error_in_b_in_HSE06_percent": 2}}, "¹⁷⁷Hf": {"I": "7/2", "γ/2π_MHz/T": 1.728, "Q_barn": 3.37, "natural_abundance_percent": 18.6, "tests_on_radicals": {"with pure d spin": "none", "with s-like spin": {"all_electron_a_in_HSE06_MHz": 511, "VASP's_error_percent": {"HSE06": 10, "r²SCAN": 10, "PBEsol": 12}}, "VASP's_error_in_b_in_HSE06_percent": -7}}}, "about_the_shells": "No symmetry was imposed on the runs. The approximate point group has those of the crystal's operations that keep the nearby atoms within 0.07 Å (0.2 Å in a flexible network, if its bonds match), and the main spins and their couplings within 15%, in HSE06 or on a mesh if one was run. Spins and tensors are averaged over it, since the supercell and its k-point often have less symmetry than the defect. Where they split like nuclei by more than that, the group found is too low. A shell is the nuclei of one element that lie about as far from the defect's middle and whose principal values match within about 5% of the largest, by symmetry or by chance. Its values are their mean, and its place, neighbours and axis are those of one of them. Only the defect's own atoms, those with the most spin and the most strongly coupled are given, and none that lies nearly as close to the defect's image in the next cell. The values are for one frozen structure, whose spin can be gathered on fewer atoms than ESR finds. A real centre that hops or tunnels between like distortions shows their average, and one on another of the host's sites may differ.", "approximate_point_group": "Ci", "shells": [{"nucleus": "¹⁰¹Ru", "count": 1, "role": "the defect's own and the one with the most spin in HSE06", "place_Å": "0.00 0.00 0.00", "neighbours": "4 O at 2.06 to 2.07 Å and 2 Hf at 2.52 Å", "spin_on_each_atom": {"HSE06": 0.857, "DD-PBE0": 0.853, "r²SCAN": 0.845, "PBEsol": 0.797}, "spin_in_its_sphere_in_HSE06": {"s": 0.021, "p": 0.001, "d": 0.745}, "isotropic_a_MHz": {"HSE06": -143, "DD-PBE0": -142, "r²SCAN": -131, "PBEsol": -168}, "core's_part_of_a_in_HSE06_MHz": 17.9, "axial_b_MHz": {"HSE06": -24.6, "DD-PBE0": -24.8, "r²SCAN": -21.6, "PBEsol": -26.5}, "principal_values_in_HSE06_MHz": [-192, -132, -105], "axis_of_b_in_HSE06": "0.85 0.49 0.18", "quadrupole_coupling_eQVzz/h_MHz": {"HSE06": 197, "DD-PBE0": 194, "r²SCAN": 189, "PBEsol": 159}, "η_in_HSE06": 0.44}, {"nucleus": "¹⁷O", "count": 2, "place_Å": "-2.35 -1.27 0.14", "from_the_nearest_atom_with_the_most_spin_Å": 2.67, "neighbours": "4 Hf at 2.15 to 2.28 Å", "spin_on_each_atom": {"HSE06": 0.059, "DD-PBE0": 0.06, "r²SCAN": 0.063, "PBEsol": 0.072}, "spin_in_its_sphere_in_HSE06": {"s": 0.005, "p": 0.038}, "isotropic_a_MHz": {"HSE06": -43.5, "DD-PBE0": -43.5, "r²SCAN": -47.6, "PBEsol": -43.9}, "core's_part_of_a_in_HSE06_MHz": 5.93, "axial_b_MHz": {"HSE06": -7.91, "DD-PBE0": -8.07, "r²SCAN": -8.7, "PBEsol": -9.48}, "principal_values_in_HSE06_MHz": [-59.3, -35.7, -35.5], "axis_of_b_in_HSE06": "0.91 0.40 -0.11", "quadrupole_coupling_eQVzz/h_MHz": {"HSE06": 1.12, "DD-PBE0": 1.12, "r²SCAN": 1.1, "PBEsol": 1.19}, "η_in_HSE06": 0.91}, {"nucleus": "¹⁷⁷Hf", "count": 2, "place_Å": "-3.92 -2.39 1.09", "from_the_nearest_atom_with_the_most_spin_Å": 4.72, "neighbours": "7 O at 2.03 to 2.28 Å", "spin_on_each_atom": {"HSE06": 0.006, "DD-PBE0": 0.006, "r²SCAN": 0.007, "PBEsol": 0.009}, "spin_in_its_sphere_in_HSE06": {"d": 0.006}, "isotropic_a_MHz": {"HSE06": 9.73, "DD-PBE0": 9.99, "r²SCAN": 10.1, "PBEsol": 11.4}, "axial_b_MHz": {"HSE06": 0.86, "DD-PBE0": 0.89, "r²SCAN": 0.91, "PBEsol": 1.16}, "principal_values_in_HSE06_MHz": [11.5, 8.97, 8.77], "axis_of_b_in_HSE06": "0.71 0.61 -0.35"}, {"nucleus": "¹⁷O", "count": 2, "place_Å": "0.55 -1.78 -0.89", "from_the_nearest_atom_with_the_most_spin_Å": 2.06, "neighbours": "1 Ru at 2.06 Å and 3 Hf at 2.10 to 2.20 Å", "spin_on_each_atom": {"HSE06": 0.011, "DD-PBE0": 0.012, "r²SCAN": 0.013, "PBEsol": 0.017}, "spin_in_its_sphere_in_HSE06": {"p": 0.004}, "isotropic_a_MHz": {"HSE06": -2.25, "DD-PBE0": -2.26, "r²SCAN": -3.36, "PBEsol": -1.84}, "core's_part_of_a_in_HSE06_MHz": 0.71, "axial_b_MHz": {"HSE06": -2.7, "DD-PBE0": -2.72, "r²SCAN": -3.0, "PBEsol": -3.01}, "principal_values_in_HSE06_MHz": [-7.64, 1.29, -0.39], "axis_of_b_in_HSE06": "0.71 0.65 0.28", "quadrupole_coupling_eQVzz/h_MHz": {"HSE06": -3.13, "DD-PBE0": -3.16, "r²SCAN": -3.2, "PBEsol": -3.38}, "η_in_HSE06": 0.55}, {"nucleus": "¹⁷O", "count": 2, "place_Å": "-1.86 -1.33 -2.48", "from_the_nearest_atom_with_the_most_spin_Å": 3.37, "neighbours": "4 Hf at 2.13 to 2.28 Å", "spin_on_each_atom": {"HSE06": 0.004, "DD-PBE0": 0.004, "r²SCAN": 0.004, "PBEsol": 0.004}, "spin_in_its_sphere_in_HSE06": {"p": 0.002}, "isotropic_a_MHz": {"HSE06": -1.39, "DD-PBE0": -1.38, "r²SCAN": -1.52, "PBEsol": -1.3}, "core's_part_of_a_in_HSE06_MHz": 0.33, "axial_b_MHz": {"HSE06": -0.66, "DD-PBE0": -0.67, "r²SCAN": -0.71, "PBEsol": -0.72}, "principal_values_in_HSE06_MHz": [-2.71, -0.74, -0.7], "axis_of_b_in_HSE06": "0.52 0.47 0.71", "quadrupole_coupling_eQVzz/h_MHz": {"HSE06": -0.67, "DD-PBE0": -0.67, "r²SCAN": -0.68, "PBEsol": -0.66}, "η_in_HSE06": 0.47}, {"nucleus": "¹⁷⁷Hf", "count": 2, "place_Å": "1.87 -0.21 -1.68", "from_the_nearest_atom_with_the_most_spin_Å": 2.52, "neighbours": "7 O at 2.07 to 2.26 Å and 1 Ru at 2.52 Å", "spin_on_each_atom": {"HSE06": -0.005, "DD-PBE0": -0.005, "r²SCAN": -0.004, "PBEsol": -0.004}, "spin_in_its_sphere_in_HSE06": {"d": -0.006}, "isotropic_a_MHz": {"HSE06": -1.79, "DD-PBE0": -1.79, "r²SCAN": -1.87, "PBEsol": -1.42}, "axial_b_MHz": {"HSE06": 0.28, "DD-PBE0": 0.28, "r²SCAN": 0.3, "PBEsol": 0.33}, "principal_values_in_HSE06_MHz": [-2.35, -1.79, -1.22]}, {"nucleus": "¹⁷⁷Hf", "count": 2, "place_Å": "-6.35 -2.80 -1.08", "from_the_nearest_atom_with_the_most_spin_Å": 7.03, "neighbours": "7 O at 2.04 to 2.24 Å", "spin_on_each_atom": {"HSE06": 0.0, "DD-PBE0": 0.0, "r²SCAN": 0.0, "PBEsol": 0.0}, "isotropic_a_MHz": {"HSE06": 1.33, "DD-PBE0": 1.41, "r²SCAN": 1.74, "PBEsol": 2.55}, "axial_b_MHz": {"HSE06": 0.06, "DD-PBE0": 0.06, "r²SCAN": 0.07, "PBEsol": 0.11}, "principal_values_in_HSE06_MHz": [1.44, 1.29, 1.26], "axis_of_b_in_HSE06": "0.86 0.40 0.32"}, {"nucleus": "¹⁷⁷Hf", "count": 2, "place_Å": "-1.26 -2.84 -1.10", "from_the_nearest_atom_with_the_most_spin_Å": 3.3, "neighbours": "7 O at 2.03 to 2.28 Å", "spin_on_each_atom": {"HSE06": 0.0, "DD-PBE0": 0.0, "r²SCAN": 0.0, "PBEsol": 0.001}, "isotropic_a_MHz": {"HSE06": -1.22, "DD-PBE0": -1.11, "r²SCAN": -1.16, "PBEsol": 0.36}, "axial_b_MHz": {"HSE06": -0.07, "DD-PBE0": -0.07, "r²SCAN": -0.1, "PBEsol": -0.09}, "principal_values_in_HSE06_MHz": [-1.37, -1.22, -1.08]}], "agreement_between_methods": {"about": "Each is against HSE06. The overlap is 1 − Σ|s − s′|/Σ(|s| + |s′|) over all atoms, and is 1 where their spins are the same. The counts and the mean are over the shells above that have a principal value of 5 MHz or more in HSE06, and the mean is of the changes' sizes, in the principal value whose axis lies nearest to that of HSE06's largest. DD-PBE0 has nearly HSE06's share of exact exchange in this host, so their agreement is little test.", "DD-PBE0": {"overlap_of_the_atoms'_spins": 1.0, "shells_with_the_same_sign_of_a": "4 of 4", "same_strongest_shell": true, "mean_change_in_the_largest_principal_value_percent": 1}, "r²SCAN": {"overlap_of_the_atoms'_spins": 0.98, "shells_with_the_same_sign_of_a": "4 of 4", "same_strongest_shell": true, "mean_change_in_the_largest_principal_value_percent": 11}, "PBEsol": {"overlap_of_the_atoms'_spins": 0.94, "shells_with_the_same_sign_of_a": "4 of 4", "same_strongest_shell": true, "mean_change_in_the_largest_principal_value_percent": 11}}, "host_crystal": {"space_group": "P2_1/c", "primitive_cell_Å": ["5.1136 0.0000 -0.0068", "0.0000 5.1816 0.0000", "-0.8647 0.0000 5.2237"], "supercell_matrix": [[-1, 2, -1], [1, 2, 1], [2, -1, -1]], "nearest_image_Å": 12.4}, "run_times": ["a rough start in PBEsol or PBEsol+U, an HSE06 relaxation, and the couplings in HSE06 and then in the three other methods, in VASP (145 atoms): 9,014 s on 16 vCPUs (AMD EPYC)."]}